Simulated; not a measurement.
{"formula": "BaLaAgS3", "space_group": "C2/m", "property": "relaxed structure and formation energy", "method": {"name": "r²SCAN+rVV10", "program": "dft"}, "notes": ["A learned potential took the relaxation's first steps, and DFT finished it. No distortion of lower symmetry was looked for, except any that an order of spins or orbitals brings, so the crystal may be unstable against one.", "The hull is built from a list of measured and predicted phases of these elements, in the same method. Most of those were relaxed by a learned potential and then loosely by DFT, which in a few left the potential's cell as it was.", "In our tests the cohesive energies of 22 transition metals missed by 0.4 eV per atom on average, and a compound carries its elements' errors in proportion.", "A label such as S1 counts that element's sites, in the structure's order.", "r²SCAN+rVV10 puts Cu's and Ag's filled d levels too high, so such a compound's gap is typically 0.6 to 1.1 eV too narrow, and can close."], "structure": {"cell": {"a": 18.021, "b": 4.197, "c": 8.59, "beta": 103.97}, "sites": [["Ag", "4i", 0.0199, 0, 0.7086], ["Ba", "4i", 0.3678, 0, 0.9305], ["La", "4i", 0.3367, 0, 0.4135], ["S", "2a", 0, 0, 0], ["S", "2d", 0, 0.5, 0.5], ["S", "4i", 0.1717, 0, 0.3603], ["S", "4i", 0.1756, 0, 0.8189]], "relaxed_in": "r²SCAN+rVV10", "before_relaxation": {"source": "a calculated one from the Open Quantum Materials Database", "space_group": "C2/m", "cell": {"a": 18.15, "b": 4.21, "c": 8.672, "beta": 103.86}, "sites": [["Ag", "4i", 0.0175, 0, 0.7069], ["Ba", "4i", 0.3672, 0, 0.9314], ["La", "4i", 0.3366, 0, 0.4142], ["S", "2a", 0, 0, 0], ["S", "2d", 0, 0.5, 0.5], ["S", "4i", 0.1725, 0, 0.3609], ["S", "4i", 0.1754, 0, 0.8163]]}}, "values": {"formation_energy_eV_per_atom": -1.917, "energy_above_hull_meV_per_atom": 37, "cohesive_energy_eV_per_atom": 5.06, "band_gap_eV": 1.44, "gap_is_direct": false, "least_direct_gap_eV": 1.45, "density_g_per_cm3": 5.06, "volume_Å3_per_atom": 26.27, "magnetic_order": "none", "dimensions_of_bonding": 3, "is_polar": false, "nearest_neighbours_Å": {"Ag–S": 2.61, "La–S": 2.86, "Ba–S": 3.12}, "neighbours": {"Ag": "5 S (1 at 2.61, 3 at 2.73 and 1 at 3.36 Å) [distorted AgS₅ trigonal bipyramid]", "Ba": "7 S at 3.12 to 3.36 Å", "La": "6 S at 2.86 to 2.90 Å [LaS₆ octahedron, angles 84 to 95°]", "S1": "2 Ag at 2.61 Å (180° apart) and 4 Ba at 3.12 Å", "S2": "4 Ag at 2.73 Å and 2 La at 2.86 Å", "S3": "3 La (2 at 2.89 and 1 at 2.90 Å), 2 Ba at 3.21 Å and 1 Ag at 3.36 Å", "S4": "1 Ag at 2.73 Å, 2 La at 2.87 Å and 3 Ba (2 at 3.23 and 1 at 3.36 Å)"}, "shortest_distances_of_other_pairs_Å": {"Ag–Ag": 3.48, "Ag–La": 3.67, "Ag–Ba": 3.88}, "lowest_mixture_of_other_formulas": [{"formula": "Ba2LaAg5S6", "space_group": "C2/m", "share_of_atoms": 0.467, "formation_energy_eV_per_atom": -1.266, "structure_is_from": "the Materials Project"}, {"formula": "BaLa2S4", "space_group": "Pnma", "share_of_atoms": 0.467, "formation_energy_eV_per_atom": -2.527, "structure_is_by_analogy": true}, {"formula": "BaS", "space_group": "Fm-3m", "share_of_atoms": 0.067, "formation_energy_eV_per_atom": -2.448, "structure_is_from": "the Materials Project"}], "energy_above_that_mixture_meV_per_atom": 16}, "notes_on_the_results": {"notes": ["Through its 5 S, Ag shares edges with 1 Ag, 4 Ba and 4 La, and corners with 5 Ag (Ag–S–Ag 101 to 180°), 1 Ba and 1 La. Through its 7 S, Ba shares faces with 2 Ba, edges with 4 Ag, 3 Ba and 4 La, and corners with 1 Ag, 2 Ba and 4 La. Through its 6 S, La shares edges with 4 Ag, 4 Ba and 4 La, and corners with 1 Ag, 4 Ba and 1 La (La–S–La 180°).", "The formation energy is relative to fcc Ag, bcc Ba, double hcp La and orthorhombic S₈.", "The crystal lies 37 meV per atom above another structure of this formula, one from OQMD in space group Pnma. That structure has a formation energy of −1.953 eV per atom and 26.0 Å³ per atom, and is listed with 24 atoms in its primitive cell. On its own mesh of k-points, that structure's gap is 2.1 eV in r²SCAN+rVV10.", "The relaxed crystal is itself among the listed phases, one built by analogy with a form of BaTbAgS₃.", "No moments survive from a start with parallel spins.", "The band gap is indirect, from Γ to the zone-boundary point k = (1, 0, 0). The least direct gap lies at the zone-boundary point k = (1, 0, 0). Here k is in the reciprocal axes of the conventional cell."], "on_the_method": {"known_error": "On compounds with a large volume per atom in our tests, it missed measured formation enthalpies by 0.06 eV per atom and volumes by 1.7% on average. Its competing phases and elements may have used any of our builds. Put on one zero, their energies agreed within 0.13 meV per atom in nine of ten, but about one magnetic run in fifty ended in another state."}}, "run_times": {"relaxation_and_ground_state": ["The learned potential PET-MAD, first guess at the structure, which DFT may not use (12 atoms): 12 s on 4 vCPUs (AMD EPYC).", "r²SCAN+rVV10 single point (12 atoms, 36 k-points, spin-polarised): 15 s on 4 vCPUs (AMD EPYC).", "r²SCAN+rVV10 single point (12 atoms, 135 k-points): 7 s on 16 vCPUs (AMD EPYC).", "r²SCAN+rVV10 relaxation (12 atoms, 36 k-points, 5 steps): 10 s on 16 vCPUs (AMD EPYC).", "r²SCAN+rVV10 single point with band energies (12 atoms, 36 k-points, bands at 65 k-points): 10 s on 16 vCPUs (AMD EPYC).", "r²SCAN+rVV10 single point with band energies (12 atoms, 36 k-points, bands at 11 k-points): 21 s on 4 vCPUs (AMD EPYC).", "Together these used 10 vCPU-minutes."]}}